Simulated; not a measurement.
{"material": "amorphous Sc₂Sn₂O₇ on 4H-SiC", "family": "amorphous insulators on GaN and silicon carbide", "design": {"channel": "4H-SiC", "host": "Sc", "guest": "Sn", "share": 0.5, "nitrogen": 0}, "what": "one cell of amorphous Sc₂Sn₂O₇", "formula": "Sc20Sn20O70", "method": "Quenched from the melt with the learned potential PET-MAD, which also gave the vibrations, and relaxed with its cell in r²SCAN (our DFT code). The gap with vibrations is from one snapshot, so its difference from the gap at rest is noisy. A gap is at Γ. It passes over one filled level for every 20 anions, and up to as many empty ones that are spread over fewer than ten atoms. The optical permittivity is from r²SCAN in VASP.", "check_against_measurements": {"summary": "Barriers for holes were compared with 18 photoemission values from three groups, mostly of simple oxides on GaN. A change of insulator within one group's values was 0.63 eV off, against 1.03 eV for predicting no change, but among the metal oxides alone it was hardly better than predicting no change. Barriers for electrons failed the same check (1.6 eV off, no better than no change), and oxynitrides, the interface's own dipole and the other properties are unchecked.", "properties": {"barrier for holes": {"bar": "missed, with an error in a change of 0.63 eV, where 0.5 was allowed and predicting no change gives 1.03", "least_change_taken_as_resolved": "0.65 eV"}}, "failed": {"barrier for electrons": "an error in a change of 1.63 eV, against a bar of 0.50 and 1.60 for predicting no change"}}, "known_limit": "Against 12 measured cases on GaN and SiC, ten of this method's conduction edges were within about 0.8 eV, as often high as low. MgO's was about 3 eV too low, and that of an oxide of Al and Ti 1.5 eV too high. So a change in the barrier for electrons between insulators was no better than predicting none.", "caveats": ["By our own rule, a cell is partly crystallised if its cations' strongest Bragg peak is over half a perfect crystal's. Glassy ones have 0.15 to 0.4 of it, and some lie between.", "The hybrid's gaps of these glasses can miss those of real films by about 2 eV either way. Silica's is 9.9 eV against a measured 8.9 (Afanas'ev and Stesmans, 2000), and MgO's barriers on GaN are 2.3 eV for holes and 0.1 for electrons, against a measured 1.2 and 2.8 (Supardan and colleagues, 2019)."], "quench_ps": 15.0, "partly_crystallised": false, "density_g_cm3": 5.02, "optical_permittivity_zz": 3.997, "gap_ev": {"r2scan": 2.694, "hse06": 3.726, "dielectric_dependent_pbe0": 4.471, "dielectric_dependent_pbe0_with_vibrations": 3.968}, "cations": {"Sc": {"anions_around": 5.8, "median_bond_angstrom": 2.122}, "Sn": {"anions_around": 5.65, "median_bond_angstrom": 2.052}}, "largest_force_left_ev_angstrom": 0.023, "structure_from_learned_potential": {"lattice_angstrom": [[11.397, 0.0, 0.0], [0.0, 11.397, 0.0], [0.0, 0.0, 11.397]], "sites_fractional": [["Sn", 0.6826, 0.5242, 0.6326], ["O", 0.8135, 0.8908, 0.6985], ["O", 0.458, 0.0145, 0.9327], ["Sn", 0.8661, 0.6554, 0.0191], ["Sc", 0.1852, 0.6452, 0.5595], ["Sn", 0.1533, 0.8033, 0.7829], ["O", 0.7135, 0.2521, 0.9419], ["Sc", 0.1696, 0.9334, 0.2454], ["Sc", 0.0445, 0.1542, 0.3886], ["O", 0.0518, 0.6886, 0.6897], ["Sc", 0.7004, 0.5717, 0.2114], ["O", 0.5551, 0.885, 0.751], ["O", 0.6847, 0.6774, 0.5129], ["Sc", 0.8705, 0.2855, 0.5657], ["Sc", 0.0907, 0.1377, 0.8086], ["Sc", 0.8873, 0.3837, 0.2564], ["O", 0.2033, 0.2855, 0.7902], ["O", 0.3227, 0.2081, 0.1712], ["Sc", 0.3192, 0.4108, 0.4405], ["O", 0.5418, 0.8119, 0.0979], ["O", 0.2392, 0.4601, 0.037], ["O", 0.2208, 0.4811, 0.2967], ["O", 0.6181, 0.1871, 0.38], ["Sn", 0.2482, 0.3613, 0.1796], ["O", 0.4327, 0.4732, 0.8421], ["O", 0.913, 0.5285, 0.8936], ["Sc", 0.1244, 0.653, 0.2487], ["O", 0.0673, 0.337, 0.1564], ["O", 0.9296, 0.7925, 0.9337], ["O", 0.5879, 0.4874, 0.0624], ["O", 0.5717, 0.5493, 0.3222], ["O", 0.6875, 0.4578, 0.7991], ["O", 0.4024, 0.0193, 0.5677], ["O", 0.7074, 0.9824, 0.9497], ["Sn", 0.3816, 0.3163, 0.7858], ["Sn", 0.4964, 0.6396, 0.4487], ["O", 0.5899, 0.1793, 0.1165], ["O", 0.4039, 0.2442, 0.95], ["O", 0.8482, 0.2281, 0.1528], ["O", 0.6356, 0.9419, 0.4912], ["Sc", 0.8298, 0.3577, 0.867], ["O", 0.1092, 0.4704, 0.5951], ["O", 0.1931, 0.7242, 0.9296], ["O", 0.9856, 0.2957, 0.9457], ["Sn", 0.6699, 0.8212, 0.6247], ["Sn", 0.5822, 0.5624, 0.9021], ["O", 0.7211, 0.9703, 0.2366], ["O", 0.9037, 0.1009, 0.7967], ["Sn", 0.4621, 0.9252, 0.4375], ["O", 0.4797, 0.7796, 0.3392], ["Sc", 0.7484, 0.0803, 0.1006], ["O", 0.0623, 0.0145, 0.5003], ["O", 0.4568, 0.6943, 0.9041], ["Sc", 0.3148, 0.1029, 0.0214], ["O", 0.2575, 0.7575, 0.2238], ["O", 0.8464, 0.5446, 0.3314], ["Sn", 0.2236, 0.9844, 0.5563], ["O", 0.4377, 0.3335, 0.3418], ["O", 0.4983, 0.1844, 0.7546], ["O", 0.601, 0.6611, 0.7237], ["O", 0.8105, 0.1194, 0.5524], ["O", 0.9139, 0.0268, 0.0452], ["O", 0.2755, 0.9409, 0.391], ["Sc", 0.2835, 0.5835, 0.8959], ["O", 0.0337, 0.8225, 0.2318], ["O", 0.3214, 0.8758, 0.7821], ["O", 0.1313, 0.4997, 0.8436], ["O", 0.3272, 0.5906, 0.4672], ["O", 0.8588, 0.5812, 0.6174], ["Sc", 0.5594, 0.1599, 0.9224], ["Sn", 0.8889, 0.6528, 0.4588], ["Sn", 0.9979, 0.529, 0.7285], ["Sn", 0.7353, 0.0625, 0.4021], ["O", 0.8545, 0.8189, 0.4301], ["O", 0.0628, 0.6515, 0.42], ["Sc", 0.6806, 0.3421, 0.0935], ["Sn", 0.1667, 0.3028, 0.6159], ["O", 0.2924, 0.6383, 0.718], ["Sc", 0.931, 0.0181, 0.632], ["O", 0.7272, 0.3809, 0.5377], ["Sc", 0.4156, 0.0226, 0.7478], ["O", 0.0935, 0.0983, 0.228], ["O", 0.4754, 0.7799, 0.5624], ["O", 0.7072, 0.3811, 0.2625], ["Sc", 0.6038, 0.3777, 0.4047], ["Sn", 0.8758, 0.9471, 0.8806], ["O", 0.8992, 0.0386, 0.3413], ["Sc", 0.4835, 0.1757, 0.259], ["O", 0.146, 0.1204, 0.9773], ["O", 0.9082, 0.3747, 0.7154], ["O", 0.9347, 0.2928, 0.4005], ["O", 0.1904, 0.2628, 0.4442], ["O", 0.0242, 0.5916, 0.1041], ["O", 0.531, 0.4905, 0.5419], ["O", 0.802, 0.7268, 0.1742], ["Sn", 0.0105, 0.1726, 0.0856], ["O", 0.0491, 0.9464, 0.7803], ["O", 0.8174, 0.4788, 0.0931], ["O", 0.3394, 0.3491, 0.6125], ["Sn", 0.4071, 0.8451, 0.1886], ["Sn", 0.8701, 0.8705, 0.263], ["Sc", 0.5845, 0.8496, 0.9423], ["O", 0.6999, 0.6902, 0.9493], ["O", 0.2361, 0.0823, 0.7042], ["O", 0.4723, 0.0021, 0.2797], ["Sn", 0.4302, 0.7438, 0.7332], ["O", 0.0271, 0.1967, 0.6314], ["O", 0.2926, 0.9605, 0.1218], ["O", 0.1984, 0.82, 0.6], ["Sn", 0.0601, 0.4526, 0.9978]]}, "structure_after_r2scan": {"lattice_angstrom": [[11.356, 0.113, -0.309], [0.113, 10.976, 0.047], [-0.309, 0.047, 11.667]], "sites_fractional": [["Sn", 0.6857, 0.5174, 0.631], ["O", 0.8086, 0.8999, 0.7039], ["O", 0.463, 0.9944, 0.9435], ["Sn", 0.8702, 0.6556, 0.0196], ["Sc", 0.1755, 0.6377, 0.568], ["Sn", 0.1542, 0.8093, 0.7784], ["O", 0.7105, 0.2542, 0.9434], ["Sc", 0.1771, 0.9245, 0.236], ["Sc", 0.0413, 0.1568, 0.3739], ["O", 0.0484, 0.6897, 0.695], ["Sc", 0.6687, 0.6038, 0.1904], ["O", 0.5548, 0.8886, 0.7517], ["O", 0.6779, 0.6821, 0.5167], ["Sc", 0.8833, 0.2954, 0.5518], ["Sc", 0.0858, 0.1455, 0.8188], ["Sc", 0.876, 0.4095, 0.2575], ["O", 0.2096, 0.2835, 0.8006], ["O", 0.3308, 0.1999, 0.1603], ["Sc", 0.3156, 0.3994, 0.4492], ["O", 0.5481, 0.764, 0.1136], ["O", 0.2574, 0.4752, 0.0502], ["O", 0.2098, 0.4702, 0.3051], ["O", 0.6157, 0.1869, 0.378], ["Sn", 0.2733, 0.366, 0.1868], ["O", 0.4356, 0.4753, 0.8421], ["O", 0.9189, 0.5215, 0.9022], ["Sc", 0.125, 0.6419, 0.2645], ["O", 0.0955, 0.3323, 0.1399], ["O", 0.9302, 0.7944, 0.93], ["O", 0.582, 0.4963, 0.0527], ["O", 0.5605, 0.5554, 0.3161], ["O", 0.6892, 0.4432, 0.791], ["O", 0.3971, 0.0286, 0.5637], ["O", 0.7038, 0.9842, 0.9613], ["Sn", 0.3865, 0.3135, 0.7934], ["Sn", 0.4868, 0.6354, 0.4502], ["O", 0.6041, 0.1768, 0.1175], ["O", 0.4114, 0.2332, 0.9503], ["O", 0.8629, 0.2469, 0.1446], ["O", 0.6283, 0.9477, 0.499], ["Sc", 0.8361, 0.3073, 0.8473], ["O", 0.1031, 0.4586, 0.6087], ["O", 0.2014, 0.7381, 0.9278], ["O", 0.9978, 0.2882, 0.9364], ["Sn", 0.6643, 0.8233, 0.632], ["Sn", 0.5909, 0.5581, 0.8893], ["O", 0.7075, 0.959, 0.2433], ["O", 0.8868, 0.1185, 0.8052], ["Sn", 0.4547, 0.9323, 0.4376], ["O", 0.4819, 0.7809, 0.3477], ["Sc", 0.7663, 0.0853, 0.1254], ["O", 0.0493, 0.0223, 0.495], ["O", 0.4635, 0.7001, 0.8979], ["Sc", 0.3209, 0.0914, 0.0177], ["O", 0.2624, 0.7428, 0.2309], ["O", 0.8232, 0.5695, 0.3294], ["Sn", 0.2166, 0.9895, 0.5468], ["O", 0.4225, 0.3376, 0.3254], ["O", 0.5087, 0.1806, 0.7641], ["O", 0.5978, 0.6548, 0.7201], ["O", 0.8187, 0.123, 0.5364], ["O", 0.9161, 0.0288, 0.0459], ["O", 0.2699, 0.9423, 0.3903], ["Sc", 0.2923, 0.5899, 0.9057], ["O", 0.037, 0.8184, 0.2432], ["O", 0.319, 0.8854, 0.7723], ["O", 0.1384, 0.5023, 0.8533], ["O", 0.317, 0.5863, 0.4737], ["O", 0.855, 0.5913, 0.6242], ["Sc", 0.5712, 0.142, 0.9333], ["Sn", 0.8763, 0.659, 0.466], ["Sn", 0.9964, 0.5263, 0.7393], ["Sn", 0.7325, 0.0506, 0.4004], ["O", 0.8522, 0.8362, 0.4313], ["O", 0.0495, 0.6431, 0.4293], ["Sc", 0.6891, 0.3517, 0.0858], ["Sn", 0.1737, 0.2833, 0.6252], ["O", 0.2873, 0.6411, 0.7236], ["Sc", 0.9351, 0.0215, 0.6321], ["O", 0.7358, 0.3909, 0.5191], ["Sc", 0.4196, 0.0273, 0.7376], ["O", 0.0997, 0.0937, 0.2259], ["O", 0.4647, 0.7805, 0.5626], ["O", 0.7025, 0.3794, 0.2553], ["Sc", 0.605, 0.3817, 0.3908], ["Sn", 0.8643, 0.9541, 0.8836], ["O", 0.8867, 0.0569, 0.3094], ["Sc", 0.492, 0.172, 0.2468], ["O", 0.1489, 0.1041, 0.9786], ["O", 0.8984, 0.378, 0.7082], ["O", 0.9437, 0.3084, 0.3936], ["O", 0.1911, 0.2464, 0.4564], ["O", 0.0274, 0.5867, 0.1137], ["O", 0.5301, 0.4796, 0.5353], ["O", 0.8021, 0.7438, 0.1579], ["Sn", 0.0212, 0.173, 0.0828], ["O", 0.0451, 0.9586, 0.7786], ["O", 0.806, 0.5014, 0.1035], ["O", 0.3417, 0.3435, 0.6217], ["Sn", 0.4138, 0.8262, 0.1915], ["Sn", 0.8723, 0.8686, 0.2638], ["Sc", 0.5792, 0.8433, 0.9587], ["O", 0.7025, 0.6911, 0.9435], ["O", 0.2322, 0.0976, 0.6867], ["O", 0.4687, 0.9983, 0.2783], ["Sn", 0.4272, 0.7453, 0.7295], ["O", 0.0203, 0.1951, 0.6457], ["O", 0.2997, 0.9429, 0.1168], ["O", 0.184, 0.8238, 0.5974], ["Sn", 0.0731, 0.4533, 0.0011]]}, "run_times": ["r²SCAN and HSE06 on the channel's crystal in our DFT code (8 atoms): 8 s on 16 vCPUs (Intel Xeon).", "melt, quench and vibrations of the glass with PET-MAD, 6 runs (110 atoms): 2,367 to 4,949 s each on 4 vCPUs (AMD EPYC).", "r²SCAN relaxation of the glass in our DFT code, 6 runs (110 atoms): 185 to 1,303 s each on 16 vCPUs (AMD EPYC, Intel Xeon).", "levels of the glass in our DFT code, once with HSE06 and twice with dielectric-dependent PBE0, 6 runs (110 atoms): 324 to 819 s each on 16 vCPUs (AMD EPYC, Intel Xeon).", "melt and quench of the insulator on the channel with PET-MAD, 10 runs (279 atoms): 785 to 2,337 s each on 16 vCPUs (AMD EPYC, Intel Xeon).", "r²SCAN relaxation of the stack in our DFT code, 10 runs (375 atoms): 186 to 452 s each on 16 vCPUs (AMD EPYC, Intel Xeon)."]}